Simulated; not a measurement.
{"formula": "Ca2NiNb2O8", "space_group": "C2/c", "property": "orbital make-up of the electronic states", "method": {"name": "r²SCAN+U (U = 2.4 eV on Ni), with Löwdin's projections of the states", "program": "our DFT code", "known_error": "In our tests on eleven compounds of Cr to Ni, VASP's U, which acts on other orbitals than our DFT code's, gave the d states 1 to 9 points more of the valence edge, in one made the lowest empty state another band's, and moved the d states' centre up by up to 0.4 eV and the anion's p down by up to 0.6 in the five where those were compared, while another choice of orbitals often changes a share by 10 to 60% of itself."}, "notes": ["Our DFT code projects the states on free atoms' orbitals, made orthogonal by Löwdin's method, and our own script averages over energy, so counts and shares are approximate.", "A shell's centre is the mean energy of the middle 80% of its filled states, over all its element's atoms, and its marks are the means around their 10% and 90% points. Its count includes its share of the bonds, so a formally empty shell has one too.", "What a shell has below the lowest energy that is counted, as in the 2s bands of N, O and F, is left out, so its count can be short.", "Energies are from the valence-band top, and states are counted down to −12 eV. A shell may have gaps between its marks, so its centre is a mean and needn't be a level. Weight in a distant band can pull a mark far out, and the centre too.", "The U lowers the filled states of the shell that it acts on and raises the empty ones, so these figures depend on its size.", "The shares of the highest filled and the lowest empty state are means over any states that are degenerate with them. Those within 0.3 eV can differ, since a flatter band nearby can outweigh that state.", "The rest of the states lies in shells that aren't named, such as most elements' outer s, or in no orbital, as between the atoms. Most metals' empty p shells aren't projected on, so their neighbours' counts and shares take in part of that weight.", "The empty d shell of Ca is projected on for the shares, and not for the counts.", "The d shell of Ca is wide enough to take in part of the neighbours' states, so its weight in the filled states can be too high.", "The remaining notes are on the crystal's structure and ground state.", "In our tests on oxides of divalent Mn or Ni, the gap in r²SCAN with a U was mostly too narrow, by up to 1.8 eV.", "r²SCAN+U can choose the wrong magnetic order, or give one to a crystal that really has none."], "caution": "The crystal's structure or ground state is in some doubt; see the notes after the results.", "structure": {"cell": {"a": 18.664, "b": 6.181, "c": 5.432, "beta": 91.01}, "sites": [["Ca", "8f", 0.2073, 0.193, 0.2443], ["Ni", "4e", 0, 0.1348, 0.25], ["Nb", "8f", 0.1091, 0.3421, 0.7622], ["O", "8f", 0.0556, 0.1409, 0.5847], ["O", "8f", 0.0684, 0.3695, 0.0996], ["O", "8f", 0.1818, 0.4451, 0.5199], ["O", "8f", 0.1826, 0.1439, 0.8466]], "relaxed_in": "r²SCAN+U (U = 2.4 eV on Ni)", "starting_structure": "a calculated one from the Materials Project"}, "values": {"filled_shells": {"Ni 3d": {"electrons_per_atom": 8.2, "centre_eV": -2.5, "lower_mark_eV": -4.9, "upper_mark_eV": -0.8}, "Nb 4d": {"electrons_per_atom": 2.5, "centre_eV": -3.63, "lower_mark_eV": -4.8, "upper_mark_eV": -1.7}, "O 2p": {"electrons_per_atom": 5.0, "centre_eV": -2.3, "lower_mark_eV": -4.4, "upper_mark_eV": -0.6}}, "shares_within_0.3_eV_of_the_valence_band_top_percent": {"O 2p": 84, "Ni 3d": 10, "Nb 4d": 2, "Ca 3d": 2, "the rest": 2}, "shares_within_0.3_eV_of_the_conduction_band_bottom_percent": {"Nb 4d": 48, "Ni 3d": 36, "O 2p": 11, "Ca 3d": 2, "the rest": 4}, "shares_of_the_highest_filled_state_percent": {"O 2p": 81, "Ni 3d": 14, "Nb 4d": 2, "Ca 3d": 1, "the rest": 2}, "shares_of_the_lowest_empty_state_percent": {"Ni 3d": 48, "Nb 4d": 42, "O 2p": 6, "Ca 3d": 1, "the rest": 4}, "other_spins_edge_below_the_valence_band_top_eV": 0.27, "other_spins_edge_above_the_conduction_band_bottom_eV": 0.28, "top_and_bottom_have_opposite_spins": true}, "ground_state": {"method": "r²SCAN+U", "program": "our DFT code", "energy_above_hull_meV_per_atom": 114, "magnetic_order": "ferromagnetic", "kind_of_order_is_decided_in_this_method": false}, "notes_on_the_results": {"notes": ["The remaining notes are on the crystal's structure and ground state.", "The magnetic order is undecided, since the lowest states are too close to rank with confidence.", "The gap depends on the order: in r²SCAN+U and on the same k-points, another state, with opposed spins and no net moment, has a gap that is 0.10 eV wider."]}, "run_times": {"this_property": ["Our DFT code, r²SCAN+U single point with density of states, 2 runs (26 atoms, 5×5×5 k-mesh, 10×10×10 k-mesh for the density of states, spin-polarised): 8.8 to 10 min each on 16 vCPUs.", "Of these, the runs added for the analysis of the shells (methods run: r²SCAN+U) used 2.7 vCPU-hours.", "Of these, the runs added for the analysis of the band edges (methods run: r²SCAN+U) used 2.4 vCPU-hours.", "A calculation may also rest on runs that weren't added for it."]}}